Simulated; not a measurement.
{"formula": "KAlO2", "space_group": "Pbca", "property": "orbital make-up of the electronic states", "method": {"name": "r²SCAN, with Löwdin's projections of the states", "program": "our DFT code", "known_error": "In our tests on 61 crystals, our DFT code and VASP agreed within 0.05 eV on a centre and 1 point on a share nine times in ten, but another choice of orbitals often changes a share by 10 to 60% of itself, and typically moves a centre by 0.1 eV, or by 0.3 for an early metal's d and 0.7 for a metal's p."}, "notes": ["Our DFT code projects the states on free atoms' orbitals, made orthogonal by Löwdin's method, and our own script averages over energy, so counts and shares are approximate.", "A shell's centre is the mean energy of the middle 80% of its filled states, over all its element's atoms, and its marks are the means around their 10% and 90% points. Its count includes its share of the bonds, so a formally empty shell has one too.", "What a shell has below the lowest energy that is counted, as in the 2s bands of N, O and F, is left out, so its count can be short.", "Energies are from the valence-band top, and states are counted down to −12 eV, or −17 for K 3p. A shell may have gaps between its marks, so its centre is a mean and needn't be a level. Weight in a distant band can pull a mark far out, and the centre too.", "The shares of the highest filled and the lowest empty state are means over any states that are degenerate with them. Those within 0.3 eV can differ, since a flatter band nearby can outweigh that state.", "The remaining notes are on the crystal's structure and ground state.", "The gap in r²SCAN is typically 20 to 30% too narrow, by our tests."], "caution": "Some of these results are doubtful; see the notes after them.", "structure": {"cell": {"a": 5.418, "b": 10.884, "c": 15.468}, "sites": [["K", "8c", 0.2018, 0.2386, 0.1851], ["K", "8c", 0.246, 0.0101, 0.562], ["Al", "8c", 0.2179, 0.2378, 0.4364], ["Al", "8c", 0.2437, 0.0076, 0.8115], ["O", "8c", 0.0508, 0.5162, 0.2216], ["O", "8c", 0.073, 0.7132, 0.0163], ["O", "8c", 0.1747, 0.5968, 0.3949], ["O", "8c", 0.1965, 0.1576, 0.8504]], "relaxed_in": "r²SCAN", "starting_structure": "a measured one from the Crystallography Open Database"}, "values": {"filled_shells": {"K 3p": {"electrons_per_atom": 5.9, "centre_eV": -12.02, "lower_mark_eV": -12.3, "upper_mark_eV": -11.8}, "Al 3p": {"electrons_per_atom": 0.7, "centre_eV": -2.65, "lower_mark_eV": -3.9, "upper_mark_eV": -1.2}, "O 2p": {"electrons_per_atom": 5.3, "centre_eV": -1.68, "lower_mark_eV": -4.0, "upper_mark_eV": -0.3}}, "shares_within_0.3_eV_of_the_valence_band_top_percent": {"O 2p": 97, "Al 3p": 1, "the rest": 2}, "shares_within_0.3_eV_of_the_conduction_band_bottom_percent": {"O 2p": 2, "Al 3p": 1, "the rest": 97}, "shares_of_the_highest_filled_state_percent": {"O 2p": 98, "the rest": 2}, "shares_of_the_lowest_empty_state_percent": {"the rest": 99}}, "ground_state": {"method": "r²SCAN", "program": "our DFT code", "energy_above_hull_meV_per_atom": 0, "magnetic_order": "none"}, "notes_on_the_results": {"notes": ["The highest energy at which K 3p holds most of the states is −11.72 eV, and the next band begins 6.20 eV above that.", "The rest of the states lies in shells that aren't named, such as most elements' outer s, or in no orbital, as between the atoms. At the conduction-band bottom it is so large that the named shells are a poor description. Most metals' empty p shells aren't projected on, so their neighbours' counts and shares take in part of that weight."]}, "run_times": {"this_property": ["Our DFT code, r²SCAN single point with density of states (64 atoms, 45 k-points, 200-point k-mesh for the density of states): 2.4 min on 16 vCPUs (AMD EPYC)."]}}